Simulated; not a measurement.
{"fragment": "Al(C2H5)2Cp", "formula": "AlC9H15", "abbreviations": {"Cp": "cyclopentadienyl, C5H5"}, "face": "NiAl(100)", "about": "Part of a network of reactions for the thermal atomic layer deposition of NiAl on itself. The slab was cut from the crystal at rev-vdW-DF2's lattice (a = 2.881 Å), and is 8.6 Å thick, with its lowest 57% of atoms held and Al outermost. In rev-vdW-DF2 its surface energy is 26% above that of the lowest face that was tried, (110), at chemical potentials midway between those of the film's equilibria with its two neighbouring solids. In rev-vdW-DF2's tests of this slab with Cl, CO and an adatom, a finer k-mesh than the energies' moved an energy of adsorption by up to 0.02 eV (1.4%), a wider cell (where the site was the same) by 0.007 eV (0.4%), and more held layers by 0.03 eV (1.9%), where the percentages are of those energies' mean size.", "method": "Plane-wave PAW DFT. rev-vdW-DF2 made the structures and vibrations, from starts that learned potentials proposed, and r²SCAN+rVV10, optB88-vdW and RPBE are single points on those structures. optB88-vdW is close kin to rev-vdW-DF2, so their agreement shows little, and RPBE has no dispersion, so it binds large fragments too weakly. A star marks what is adsorbed. Each fragment is alone in its cell on a clean face, where a film that grows is crowded and rough. Energies are electronic, with no zero-point energy unless they say so. The slab is Al72Ni54, with its lowest 72 atoms held, in a cell of 1.49 nm² by 27.5 Å, with a dipole correction. Its k-mesh is 2×2 shifted for structures and 3×3 shifted for energies, which are extrapolated from a Gaussian smearing of 0.2 eV. Each energy had a search for lower electronic states. rev-vdW-DF2's also tested for a magnet, and the other methods have spin only where it found one. Free molecules and solids were relaxed in rev-vdW-DF2 too, in cells and meshes of their own, and each method has one cutoff for them and the slab. Atoms count as bonded within 1.22 times the sum of their covalent radii plus 0.1 Å, and hollows of different stacking aren't told apart. Wavenumbers are with the slab held still, so by the reduced mass the stretch of a bond to one of its atoms is too low, by up to about half where that atom is much the lighter.", "search": "The learned potential PET-MAD relaxed 112 starts, which were made by docking it at random sites. It then tried 96 changes to the lowest. Another learned potential relaxed 144 more starts. DFT relaxed 4 of the proposed structures.", "known_errors": ["Against 9 binding energies of H, O and small molecules on Ru, Rh and Ir, derived from measurements, the mean absolute error was 0.33 eV (29% of the mean size) in rev-vdW-DF2, 0.49 (43%) in r²SCAN+rVV10, 0.33 (29%) in optB88-vdW and 0.29 (25%) in RPBE. In rev-vdW-DF2, all of them were too strong. RPBE's error is mostly that of NH₃ and two alkanes, which it binds too weakly or not at all. In rev-vdW-DF2, 7 differences between them of over 0.2 eV (0.61 on average) were 25% off, and 100% had the right sign. So rev-vdW-DF2 missed our pass mark (0.2 eV and 25%, with differences under 50% off and 85% right in sign). Trends between faces are barely tested. No measured case had a halogen, a precursor or a large ligand, or was on Mo or a compound.", "In all 26 whole reactions that were checked against tabulated enthalpies (of metal halides, carbonyls and RuO₄), all four methods put the way from the gaseous precursor to the film too far uphill, by a mean 1.6 to 1.9 eV a molecule (47% to 57% of the mean size). Their spread doesn't show this error, and how it's shared among the steps is unknown.", "A random 75 early fragments were searched again, about three times as hard and from another seed. In rev-vdW-DF2 that found a state over 0.1 eV lower (3% of a mean formation energy) in 6 of them, by at most 0.8 eV. The larger ones among them had had about 50 to 65 starts on PET-MAD, where later ones have 112."], "first_starts_that_became_something_else_on_PET-MAD": {"Al(C2H5)(Cp)* + C2H5*": 18, "Al(Cp)* + 2 C2H5*": 6, "Al(cyclo[CH(CH3)CHCHCHCHCH])(C2H5)* + H*": 1, "Al(C2H5)2* + (Cp)*": 1, "others": 3}, "adsorption_energy_eV": {"reaction": "Al(C2H5)2Cp(g) → Al(C2H5)2(Cp)*", "rev-vdW-DF2": -2.9, "r²SCAN+rVV10": -3.04, "optB88-vdW": -2.99, "RPBE": -1.11, "range": "1.93 eV, 77% of their mean size (0.14 eV without RPBE)", "signs": "agree"}, "formation_energy_eV": {"reaction": "Al(solid) + 9 CH4(g) → Al(C2H5)2(Cp)* + 10.5 H2(g)", "rev-vdW-DF2": 5.73, "r²SCAN+rVV10": 6.63, "optB88-vdW": 5.43, "RPBE": 8.63, "range": "3.20 eV, 48% of their mean size (1.20 eV without RPBE)", "signs": "agree"}, "desorption": {"about": "Whole, by detailed balance with an ideal gas, assuming that every collision sticks with no barrier, on 15 sites a nm². It may react sooner. The adsorbate's atoms vibrate harmonically on a rigid slab, with imaginary modes and those under 50 cm⁻¹ raised to that, which understates the entropy of what is loosely bound.", "°C": [200, 300, 400], "rev-vdW-DF2_zero_point_change_on_adsorbing_eV": -0.09, "free_energy_of_adsorption_at_10_Pa_eV": {"rev-vdW-DF2": [-1.39, -1.06, -0.73], "r²SCAN+rVV10": [-1.53, -1.2, -0.87], "optB88-vdW": [-1.48, -1.15, -0.82], "RPBE": [0.39, 0.73, 1.06]}, "log10_rate_constant_per_s": {"rev-vdW-DF2": [-11.0, -5.5, -1.7], "r²SCAN+rVV10": [-12.5, -6.8, -2.8], "optB88-vdW": [-11.9, -6.3, -2.4], "RPBE": [8.0, 10.2, 11.7], "range": [20.5, 17.0, 14.5], "range_without_RPBE": [1.5, 1.3, 1.1]}}, "in_rev-vdW-DF2": {"bonded": "Al to 2 Al; C to 1 Al (×5)", "bonds_to_the_slab_Å": {"Al1–Al(s)": [2.66, 2.96], "C9–Al(s)": [2.12], "C16–Al(s)": [2.05], "C18–Al(s)": [2.03], "C22–Al(s)": [2.04], "C24–Al(s)": [2.03]}, "own_bonds_Å": {"Al1–C2": 1.99, "C2–C5": 1.54, "Al1–C9": 2.39, "C9–C12": 1.53, "C16–C18": 1.56, "Al1–C20": 2.01, "C18–C20": 1.54, "C20–C22": 1.54, "C16–C24": 1.56, "C22–C24": 1.55}, "bader_charge_e": -2.85, "bader_charges_e": {"Al1": 1.87, "C2": -0.63, "C5": 0.03, "C9": -0.77, "C12": 0.01, "C16": -0.61, "C18": -0.6, "C20": -0.62, "C22": -0.6, "C24": -0.61}, "work_function_eV": {"clean": 4.24, "with_it": 4.18}, "largest_move_of_a_slab_atom_Å": 0.2, "wavenumbers_cm-1": "43 52 72 88 101 131 148 167 177 192 208 231 237 238 291 305 371 375 422 459 537 541 572 583 624 670 709 781 835 863 882 890 895 918 924 926 943 966 981 982 991 997 1040 1122 1130 1152 1159 1160 1173 1185 1210 1214 1353 1358 1391 1405 1429 1437 1440 1452 2759 2807 2828 2896 2898 2901 2908 2916 2929 2934 2948 2957 2958 2974 2988", "poses_and_their_eV_above_it_on_the_structures_mesh": [["Al to 2 Al; C to 1 Al (×5)", 0.0], ["Al to 2 Al; C to 1 Al (×5)", 0.04], ["Al to 4 Al and 1 Ni; C to 1 Al (×6)", 0.13]], "structure_Å": "Al1 0.00 0.00 2.39; C2 1.25 0.12 3.93; H3 2.05 0.85 3.75; H4 0.70 0.47 4.83; C5 1.86 -1.27 4.20; H6 2.43 -1.63 3.32; H7 2.56 -1.26 5.05; H8 1.09 -2.02 4.41; C9 -0.91 2.21 2.27; H10 -1.89 2.72 2.10; H11 -1.27 1.47 3.03; C12 0.07 3.18 2.92; H13 -0.19 3.40 3.97; H14 1.11 2.80 2.91; H15 0.07 4.15 2.39; C16 -3.79 -2.11 1.89; H17 -4.47 -2.23 2.75; C18 -2.97 -0.78 1.99; H19 -3.51 -0.01 2.56; C20 -1.62 -1.17 2.61; H21 -1.76 -1.32 3.71; C22 -1.36 -2.54 1.94; H23 -0.60 -3.15 2.45; C24 -2.73 -3.25 1.87; H25 -2.89 -3.94 2.71; Al(s) -0.72 1.85 0.19; Al(s) 1.27 -0.18 0.06; Al(s) -4.82 -2.17 0.12; Al(s) -2.82 -0.17 0.05; Al(s) -0.77 -2.21 0.02; Al(s) -2.81 -4.21 0.07"}, "notes_on_the_results": {"doubts": ["It has a ring that lies on the slab, and holds its Al by only one carbon, so it's well on the way to splitting."]}, "run_times": ["a search for a fragment's poses with the learned potential PET-MAD (151 atoms): 2,177 s on 16 vCPUs (Intel Xeon).", "relaxations with a learned potential, and not DFT (151 atoms): 47 s on one shared H100.", "rev-vdW-DF2 relaxation of a slab, 5 runs (126 to 151 atoms): 69 to 339 s each on 16 vCPUs (AMD EPYC, Intel Xeon).", "rev-vdW-DF2 single point on a slab, with a search for lower electronic states, 3 runs (126 to 151 atoms): 41 to 2,048 s each on 16 vCPUs (AMD EPYC, Intel Xeon).", "r²SCAN+rVV10 single point on a slab, with a search for lower electronic states, 2 runs (126 to 151 atoms): 227 to 311 s each on 16 vCPUs (AMD EPYC, Intel Xeon).", "optB88-vdW single point on a slab, with a search for lower electronic states, 2 runs (126 to 151 atoms): 188 to 259 s each on 16 vCPUs (Intel Xeon).", "RPBE single point on a slab, with a search for lower electronic states, 2 runs (126 to 151 atoms): 196 to 202 s each on 16 vCPUs (Intel Xeon).", "rev-vdW-DF2 force constants of an adsorbate by finite differences in the DFT code, 5 runs (151 atoms): 700 to 1,794 s each on 16 vCPUs (AMD EPYC, Intel Xeon)."]}